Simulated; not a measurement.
{"formula": "Ti8NiAu3", "space_group": "P4/mmm", "property": "electric field gradients and quadrupole couplings", "method": {"name": "r²SCAN", "program": "our DFT code", "known_error": "These runs use our DFT code's usual PAW data, as the ground state did."}, "notes": ["The gradients are for atoms at rest. Vzz is the tensor's principal value of largest size. A coupling is the size of eQVzz/h, for the isotope's tabulated quadrupole moment Q (Stone, IAEA, INDC(NDS)-0833, 2021). A site's number counts its element's sites in the structure's order.", "Spin–orbit coupling is left out, which can move the gradients at and beside Au. In our tests it moved some heavy elements' by next to nothing, and Bi's in Bi₂Se₃ by over half.", "The gradients are those of the magnetic state, whose order, uneven filling of the orbitals or slight distortion can give a site a gradient or an asymmetry that the structure's symmetry forbids. Where it makes a site's atoms differ, the largest is given. An NQR line leaves out the hyperfine field of that order, which would split it."], "caution": "Some of these results are doubtful; see the notes after them.", "structure": {"cell": {"a": 3.006, "c": 21.714}, "sites": [["Ti", "2g", 0, 0, 0.1536], ["Ti", "2g", 0, 0, 0.3279], ["Ti", "2h", 0.5, 0.5, 0.0696], ["Ti", "2h", 0.5, 0.5, 0.413], ["Ni", "1a", 0, 0, 0], ["Au", "1b", 0, 0, 0.5], ["Au", "2h", 0.5, 0.5, 0.241]], "relaxed_in": "r²SCAN", "starting_structure": "a guess, made by putting other elements into another crystal's structure, and relaxing or resizing it with learned potentials"}, "values": {"sites": {"Ti1": {"Vzz_1e21_V_per_m2": 0.97, "asymmetry": 0.0, "isotope": "49Ti", "quadrupole_coupling_size_MHz": 5.76, "highest_NQR_line_MHz": 1.24}, "Ti2": {"Vzz_1e21_V_per_m2": 0.61, "asymmetry": 0.0, "isotope": "49Ti", "quadrupole_coupling_size_MHz": 3.63, "highest_NQR_line_MHz": 0.778}, "Ti3": {"Vzz_1e21_V_per_m2": 1.14, "asymmetry": 0.0, "isotope": "49Ti", "quadrupole_coupling_size_MHz": 6.79, "highest_NQR_line_MHz": 1.45}, "Ti4": {"Vzz_1e21_V_per_m2": 0.62, "asymmetry": 0.0, "isotope": "49Ti", "quadrupole_coupling_size_MHz": 3.7, "highest_NQR_line_MHz": 0.793}, "Ni": {"Vzz_1e21_V_per_m2": -1.97, "asymmetry": 0.0, "isotope": "61Ni", "quadrupole_coupling_size_MHz": 7.73, "highest_NQR_line_MHz": 3.86}, "Au1": {"Vzz_1e21_V_per_m2": -18.1, "asymmetry": 0.0, "Vzz_axis": "along c", "isotope": "197Au", "quadrupole_coupling_size_MHz": 239, "highest_NQR_line_MHz": 119}, "Au2": {"Vzz_1e21_V_per_m2": -18.1, "asymmetry": 0.0, "Vzz_axis": "along c", "isotope": "197Au", "quadrupole_coupling_size_MHz": 239, "highest_NQR_line_MHz": 120}}}, "ground_state": {"method": "r²SCAN", "program": "our DFT code", "energy_above_hull_meV_per_atom": 61, "magnetic_order": "antiferromagnetic"}, "notes_on_the_results": {"notes": ["By Löwdin's projections in our DFT code, Au1's d orbitals hold 9.60 electrons, and dxy + dx²−y² − (dxz + dyz)/2 − dz² is 0.00, with z along the axis of Vzz; Au2's d orbitals hold 9.60 electrons, and dxy + dx²−y² − (dxz + dyz)/2 − dz² is 0.00, with z along the axis of Vzz. These counts move charge from anions to cations, so they compare only between sites with like neighbours, and to about 0.03 electron. A positive imbalance makes Vzz more positive, but uneven p orbitals, which aren't counted, often outweigh it.", "The gradient at Au1 and Au2 is less sure than the known error says. Those of linear gold(I) were 11 to 38% too small, and those of square-planar gold(III) up to 1.9 mm/s off, most of all where the measured one is near zero.", "The gradient at Ni is less sure than the known error says. In our repeats of gradients over 0.3 × 10²¹ V/m² that passed our other checks, our DFT code's and VASP's sizes differed by over a quarter at 17 of 48 sites of Ni, against 4% of the sites of most other elements.", "At Ti1, Ti2, Ti3, Ti4 and Ni, a coarser mesh of k-points may change the gradient by up to a quarter, or by 0.04 × 10²¹ V/m² where it is small.", "The remaining notes are on the crystal's structure and ground state.", "Only some starts reach its moments, and DFT often gives such a metal moments that the real one lacks, so this one's may not be real."]}, "run_times": {"this_property": ["Our DFT code, r²SCAN single point with electric field gradients (24 atoms, 484 k-points, spin-polarised): 2.3 min on 16 vCPUs (Intel Xeon).", "Our DFT code, r²SCAN single point with electric field gradients on a coarser k-mesh as a check (24 atoms, 256 k-points, spin-polarised): 16 min on 16 vCPUs (Intel Xeon).", "Our DFT code, r²SCAN single point (24 atoms, 256 k-points, spin-polarised): 86 s on 16 vCPUs (AMD EPYC).", "Together these used 5.2 vCPU-hours."]}}